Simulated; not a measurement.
{"material": "amorphous SiO₂/largely crystalline HfO₂ with an oxide layer of 75% P and 25% Dy", "family": "dipole layers between amorphous silica and largely crystalline hafnia", "design": {"dopant": "Dy", "codopant": "P", "share": 75}, "added_cations_1e14_per_cm2": {"Dy": 1.81, "P": 5.44}, "method": "Learned potentials made this structure. NEP89 quenched the two films, and PET-MAD relaxed them, and then, with every mass set to 25 u, melted the middle of the stack at 5000 K, held it at 3200 K for 4.5 ps, cooled it to 1400 K in 9 ps and then to 100 K, and relaxed it. r²SCAN in our DFT code at 500 eV (PAW, Γ point, dipole correction) then relaxed it for up to 12 steps, towards 0.12 eV/Å. Atoms tagged 0 stayed where the potentials put them, and those tagged 2 moved as one body. The undoped stacks' and crystalline oxides' values were calculated beforehand in our DFT code, with the same PAW files. A threshold shift is the vacuum step of a blank, which is the same stack with a layer of HfO₂, less this stack's. The learned potential is poor for open 4f shells, so it melted Y in place of Dy, and only the DFT relaxation tells the two apart. There Dy is trivalent, with its 4f electrons held in the core, so their levels are left out of the gap. In trials with P alone, no chain of bonds joined the silica to the hafnia in 3 of 16 cells. The shift of such a cell is that of two separate faces with the oxide between them, and not of a bonded gate stack.", "check_against_measurements": "This method missed its check: for six elements, differences between mean shifts were 0.32 V off, where 0.25 was allowed and predicting no change gives 0.44. That supports a large change's direction, and not its size. The other quantities are unchecked. Measured with Dy alone, in other stacks: about −0.25 V from a 1 nm cap, of which an unknown share reached the interface (Van Elshocht et al., Journal of Vacuum Science and Technology B 27, 209, 2009). No measured shift was compared for P.", "limits": "There is no silicon channel, gate metal or fixed charge, and the layer was put at the interface by hand. The potentials have no explicit long-range electrostatics. PET-MAD's energies favour large dipoles more than r²SCAN's do, so it probably exaggerates differences between layers. The slab's free faces can set its gap. The melt's height is fixed by an assumed volume for each oxide, which the added thickness mostly repeats.", "note": "This is one small glass. Its step scatters from glass to glass by 0.6 to 1.2 V, depending on the layer, so only the mean of many is a prediction. A state's shares are as our DFT code divides it among the atoms, and another division would give other shares.", "caution": "Some of these results are doubtful; see the notes after them.", "zero_of_the_shifts": "The blank only adds HfO₂ to HfO₂, which should shift nothing, yet its vacuum step lies 0.26 ± 0.05 V from that of the stack with no layer, for an unknown cause. So the zero of these shifts is unsure by about that much, and those from the blank were mostly more negative than the measured ones.", "threshold_shift_of_all_cells_V": {"mean": -0.463, "standard_error": 0.103, "cells": 126, "mean_from_the_stack_with_no_layer": -0.189}, "r2SCAN": {"vacuum_step_hafnia_less_silica_eV": -0.8, "slab_gap_eV": 4.363, "highest_filled_state_shares": {"O": 0.96, "Si": 0.0, "Hf": 0.04, "P": 0.0, "Dy": 0.0}, "lowest_empty_state_shares": {"O": 0.4, "Si": 0.0, "Hf": 0.59, "P": 0.01, "Dy": 0.0}, "threshold_shift_V": -0.216, "largest_force_left_eV_per_angstrom": 0.086, "dopants": {"Dy": {"effective_coordination_number": 4.23, "oxygen_bond_angstrom": 2.185, "share_of_its_oxygens_on_Si": 0.44, "share_of_its_oxygens_on_Hf": 0.33}, "P": {"effective_coordination_number": 3.91, "oxygen_bond_angstrom": 1.534, "share_of_its_oxygens_on_Si": 0.18, "share_of_its_oxygens_on_Hf": 0.55}}, "Si_O_Si_bridges": 43, "oxygens_on_one_Si": 10, "O_O_bonds": 0}, "structure_from_the_learned_potentials": {"cell_angstrom": [10.5, 10.5, 30.0], "elements": "O Si O O O Si Si Si Si O O Si O O O O Si O O O O O O Si O Si O O O O O Si O O O O Si O O Si O O Si O Si Si O O O Si Si Si Si O Si Si O Si O O O Si Si O O O O O O O O O O Hf O O O Hf Hf Hf O O O Hf O O O O Hf Hf Hf Hf O Hf Hf O O O O O Hf Hf O O O Hf Hf Hf O O O O O O O Hf O O O O O O O Hf O O Hf Hf Hf O O Hf O O O O Hf O O O O O O Hf O O O O P O P O Dy P O O O O O P O O O O O O O Dy P P", "tags": "10011101111111000001100011010111011110101011100001010001110100000111000122221112212121111111212211222121222122221112111221121212211122112211221211111111111111111111111111", "positions_angstrom": [[3.532, 7.914, 11.243], [4.524, 10.298, 5.804], [1.972, 4.996, 6.35], [3.426, 0.317, 9.561], [4.34, 2.931, 10.102], [3.364, 1.455, 13.156], [3.104, 3.962, 6.92], [10.297, 6.566, 12.288], [4.868, 7.475, 10.489], [1.152, 8.506, 10.136], [9.962, 5.01, 12.775], [1.972, 8.166, 11.528], [4.051, 0.804, 11.869], [7.651, 2.704, 10.134], [4.598, 0.019, 7.442], [3.506, 0.895, 5.141], [0.924, 6.164, 6.815], [7.426, 4.479, 6.197], [9.435, 8.549, 8.514], [1.396, 6.744, 12.109], [5.908, 0.831, 10.017], [1.912, 10.171, 6.745], [0.801, 6.593, 8.384], [9.848, 1.529, 6.148], [9.848, 7.482, 13.571], [8.614, 4.579, 13.586], [3.828, 8.836, 5.58], [7.351, 0.999, 12.149], [4.62, 3.964, 6.253], [4.035, 2.922, 13.107], [3.016, 4.668, 11.329], [10.495, 7.61, 9.427], [3.237, 8.404, 8.098], [4.016, 0.712, 14.46], [7.575, 5.745, 13.14], [6.107, 7.345, 11.55], [4.403, 1.32, 10.393], [7.57, 10.186, 7.397], [8.682, 4.692, 15.198], [2.565, 8.672, 6.624], [8.129, 3.067, 13.201], [9.697, 3.078, 6.555], [3.785, 1.36, 15.899], [4.688, 5.961, 9.883], [6.586, 5.846, 11.885], [2.15, 1.126, 6.024], [9.974, 0.565, 7.461], [9.91, 5.659, 6.431], [6.497, 2.114, 6.784], [3.869, 4.526, 9.894], [7.138, 0.727, 6.214], [7.407, 1.157, 10.492], [8.919, 4.444, 6.903], [8.658, 4.427, 8.521], [4.135, 9.626, 8.727], [7.381, 4.126, 9.432], [5.246, 8.703, 9.495], [3.887, 4.431, 12.68], [6.092, 4.233, 8.399], [1.754, 9.307, 12.592], [2.488, 2.455, 6.92], [8.942, 10.105, 8.279], [6.124, 3.7, 6.856], [1.508, 7.546, 6.141], [8.492, 1.073, 5.369], [7.288, 5.208, 10.592], [8.522, 0.233, 9.759], [9.736, 6.896, 10.735], [3.309, 4.565, 8.385], [6.03, 0.002, 5.268], [0.724, 1.404, 5.291], [5.351, 4.94, 12.344], [3.62, 2.885, 23.041], [5.37, 4.002, 23.323], [0.124, 5.412, 22.841], [5.364, 5.373, 24.792], [1.902, 9.338, 21.226], [5.754, 2.955, 19.423], [7.012, 5.664, 20.741], [7.123, 1.419, 24.432], [7.121, 0.162, 22.85], [6.566, 4.822, 18.782], [1.869, 0.122, 24.804], [8.58, 8.469, 19.353], [7.118, 8.136, 23.033], [6.964, 2.572, 17.505], [10.46, 9.993, 18.571], [2.236, 6.676, 20.916], [0.385, 0.076, 20.618], [1.53, 2.876, 19.527], [0.267, 5.888, 20.783], [3.618, 5.161, 20.593], [3.609, 5.413, 22.841], [7.335, 4.469, 16.913], [8.874, 4.0, 23.325], [8.867, 5.375, 24.792], [5.632, 4.49, 15.628], [2.143, 0.956, 19.605], [8.876, 0.123, 24.802], [5.371, 0.123, 24.805], [5.368, 9.253, 23.333], [3.68, 8.203, 20.707], [3.617, 0.161, 22.849], [8.915, 4.903, 21.027], [0.123, 2.886, 23.043], [3.614, 6.664, 24.426], [1.871, 4.003, 23.329], [7.09, 0.589, 16.854], [0.122, 0.163, 22.844], [0.117, 8.137, 23.036], [5.374, 2.566, 24.852], [1.863, 7.816, 24.856], [8.872, 9.845, 20.939], [5.023, 6.645, 20.904], [5.416, 4.119, 21.135], [3.622, 1.416, 24.432], [6.579, 9.087, 16.3], [10.207, 7.466, 19.835], [5.349, 9.389, 21.232], [1.873, 2.565, 24.859], [5.368, 7.813, 24.854], [7.172, 2.149, 20.491], [0.629, 3.09, 17.617], [7.116, 6.666, 24.421], [3.466, 5.234, 16.658], [7.113, 5.412, 22.837], [3.605, 0.297, 18.472], [8.869, 9.254, 23.329], [0.123, 1.414, 24.433], [9.14, 4.732, 17.799], [6.779, 7.705, 18.42], [6.817, 0.244, 20.652], [7.125, 2.887, 23.038], [8.864, 7.816, 24.853], [0.041, 1.978, 20.441], [1.814, 4.124, 21.166], [1.866, 9.254, 23.329], [3.616, 8.136, 23.042], [2.563, 0.848, 16.782], [3.625, 3.014, 15.758], [1.867, 5.374, 24.803], [8.872, 2.566, 24.859], [7.438, 10.282, 18.724], [0.116, 6.668, 24.426], [9.221, 8.377, 17.256], [5.019, 0.921, 16.869], [2.473, 7.56, 16.833], [7.697, 7.427, 20.701], [0.164, 4.552, 17.621], [7.177, 1.278, 14.727], [3.547, 6.715, 17.329], [0.598, 5.422, 16.469], [9.643, 6.842, 15.618], [6.45, 7.718, 16.955], [3.689, 6.316, 18.777], [0.817, 4.978, 18.991], [5.126, 1.024, 19.552], [4.966, 7.206, 16.734], [7.333, 6.64, 16.265], [8.013, 1.519, 13.477], [0.548, 9.402, 16.025], [1.806, 1.537, 13.393], [3.631, 3.453, 19.306], [3.551, 5.071, 14.208], [9.367, 0.888, 13.56], [3.737, 8.963, 18.902], [9.117, 0.343, 16.606], [0.69, 10.355, 13.994], [10.042, 9.718, 17.11], [4.127, 4.443, 15.518]]}, "structure_after_r2SCAN": {"cell_angstrom": [10.5, 10.5, 30.0], "elements": "O Si O O O Si Si Si Si O O Si O O O O Si O O O O O O Si O Si O O O O O Si O O O O Si O O Si O O Si O Si Si O O O Si Si Si Si O Si Si O Si O O O Si Si O O O O O O O O O O Hf O O O Hf Hf Hf O O O Hf O O O O Hf Hf Hf Hf O Hf Hf O O O O O Hf Hf O O O Hf Hf Hf O O O O O O O Hf O O O O O O O Hf O O Hf Hf Hf O O Hf O O O O Hf O O O O O O Hf O O O O P O P O Dy P O O O O O P O O O O O O O Dy P P", "tags": "10011101111111000001100011010111011110101011100001010001110100000111000122221112212121111111212211222121222122221112111221121212211122112211221211111111111111111111111111", "positions_angstrom": [[3.573, 8.029, 11.18], [4.524, 10.298, 5.804], [1.972, 4.996, 6.35], [3.452, 0.324, 9.572], [4.379, 2.963, 10.073], [3.445, 1.642, 13.093], [3.104, 3.962, 6.92], [10.368, 6.695, 12.27], [4.899, 7.529, 10.442], [1.178, 8.572, 10.078], [10.067, 5.147, 12.77], [2.013, 8.3, 11.478], [4.12, 0.899, 11.857], [7.656, 2.739, 10.12], [4.598, 0.019, 7.442], [3.506, 0.895, 5.141], [0.924, 6.164, 6.815], [7.426, 4.479, 6.197], [9.435, 8.549, 8.514], [1.463, 6.888, 12.092], [5.945, 0.844, 10.0], [1.912, 10.171, 6.745], [0.801, 6.593, 8.384], [9.848, 1.529, 6.148], [9.884, 7.664, 13.491], [8.701, 4.761, 13.557], [3.828, 8.836, 5.58], [7.408, 1.125, 12.137], [4.62, 3.964, 6.253], [4.21, 3.059, 13.071], [3.061, 4.721, 11.296], [10.524, 7.644, 9.41], [3.237, 8.404, 8.098], [3.983, 0.895, 14.439], [7.674, 5.913, 13.058], [6.156, 7.446, 11.474], [4.446, 1.354, 10.36], [7.57, 10.186, 7.397], [8.728, 4.949, 15.157], [2.565, 8.672, 6.624], [8.209, 3.254, 13.137], [9.697, 3.078, 6.555], [3.814, 1.629, 15.845], [4.703, 6.013, 9.847], [6.656, 5.964, 11.834], [2.15, 1.126, 6.024], [9.974, 0.565, 7.461], [9.91, 5.659, 6.431], [6.497, 2.114, 6.784], [3.908, 4.561, 9.869], [7.138, 0.727, 6.214], [7.435, 1.196, 10.478], [8.919, 4.444, 6.903], [8.658, 4.427, 8.521], [4.135, 9.626, 8.727], [7.382, 4.154, 9.426], [5.295, 8.725, 9.42], [3.961, 4.556, 12.634], [6.092, 4.233, 8.399], [1.784, 9.482, 12.498], [2.488, 2.455, 6.92], [8.942, 10.105, 8.279], [6.124, 3.7, 6.856], [1.508, 7.546, 6.141], [8.492, 1.073, 5.369], [7.312, 5.267, 10.551], [8.543, 0.258, 9.754], [9.784, 6.954, 10.722], [3.309, 4.565, 8.385], [6.03, 0.002, 5.268], [0.724, 1.404, 5.291], [5.414, 5.093, 12.318], [3.666, 3.57, 22.979], [5.416, 4.686, 23.26], [0.17, 6.096, 22.778], [5.41, 6.057, 24.729], [1.944, 9.96, 21.175], [5.787, 3.489, 19.375], [7.054, 6.246, 20.653], [7.169, 2.103, 24.37], [7.167, 0.847, 22.788], [6.647, 5.293, 18.683], [1.915, 0.807, 24.742], [8.614, 8.99, 19.304], [7.164, 8.82, 22.971], [6.946, 2.969, 17.42], [10.498, 10.46, 18.483], [2.287, 7.264, 20.799], [0.419, 0.656, 20.531], [1.61, 3.425, 19.485], [0.322, 6.43, 20.704], [3.667, 5.745, 20.508], [3.655, 6.097, 22.778], [7.385, 4.83, 16.835], [8.92, 4.685, 23.263], [8.913, 6.06, 24.73], [5.686, 4.822, 15.518], [2.179, 1.494, 19.528], [8.922, 0.808, 24.74], [5.417, 0.808, 24.743], [5.414, 9.938, 23.27], [3.711, 8.8, 20.714], [3.664, 0.846, 22.786], [8.948, 5.489, 20.977], [0.169, 3.57, 22.981], [3.66, 7.348, 24.364], [1.917, 4.688, 23.267], [7.127, 0.975, 16.789], [0.168, 0.848, 22.782], [0.163, 8.822, 22.974], [5.42, 3.25, 24.79], [1.909, 8.5, 24.793], [8.919, 10.424, 20.869], [5.052, 7.243, 20.777], [5.48, 4.732, 21.064], [3.668, 2.101, 24.37], [6.635, 9.456, 16.234], [10.24, 7.991, 19.768], [5.378, 10.012, 21.18], [1.919, 3.25, 24.797], [5.415, 8.498, 24.792], [7.204, 2.705, 20.443], [0.767, 3.555, 17.546], [7.162, 7.351, 24.359], [3.516, 5.571, 16.52], [7.159, 6.096, 22.774], [3.643, 0.758, 18.447], [8.915, 9.938, 23.266], [0.169, 2.099, 24.37], [9.194, 5.084, 17.722], [6.865, 8.098, 18.353], [6.875, 0.807, 20.589], [7.171, 3.571, 22.976], [8.91, 8.5, 24.791], [0.099, 2.557, 20.389], [1.857, 4.732, 21.099], [1.913, 9.938, 23.267], [3.662, 8.821, 22.98], [2.581, 1.175, 16.733], [3.712, 3.288, 15.709], [1.913, 6.058, 24.74], [8.918, 3.251, 24.797], [7.466, 10.749, 18.662], [0.163, 7.352, 24.364], [9.252, 8.796, 17.21], [5.055, 1.217, 16.802], [2.6, 7.938, 16.637], [7.714, 8.025, 20.681], [0.22, 4.985, 17.548], [7.217, 1.523, 14.664], [3.628, 7.068, 17.179], [0.63, 5.862, 16.392], [9.656, 7.225, 15.564], [6.534, 8.089, 16.885], [3.724, 6.675, 18.622], [0.828, 5.473, 18.912], [5.182, 1.552, 19.457], [5.08, 7.514, 16.648], [7.428, 7.016, 16.192], [8.077, 1.713, 13.427], [0.571, 9.749, 15.953], [1.879, 1.812, 13.233], [3.685, 3.958, 19.304], [3.561, 5.245, 14.101], [9.431, 1.082, 13.524], [3.762, 9.428, 18.865], [9.157, 0.737, 16.512], [0.812, 10.628, 13.909], [10.079, 10.124, 17.035], [4.184, 4.72, 15.431]]}, "notes_on_the_results": {"known_limit": "Where our DFT code holds a lanthanide's 4f shell in the core, it uses pslibrary's PAW files with an added f projector. That projector was set by agreement with VASP, so a repeat in VASP isn't wholly independent. "}, "run_times": ["melt and quench of 2 cells with the learned potential PET-MAD, 64 runs (170 atoms): 3,767 to 6,128 s each on 4 vCPUs (AMD EPYC).", "r²SCAN relaxation in our DFT code, 128 runs (170 atoms): 126 to 942 s each on 16 vCPUs (AMD EPYC, Intel Xeon).", "HSE06 single point in our DFT code, 4 runs (170 atoms): 458 to 932 s each on 16 vCPUs (AMD EPYC, Intel Xeon)."]}